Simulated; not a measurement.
{"formula": "Eu2Te4O11", "space_group": "C2/c", "property": "Mössbauer parameters", "of": {"nucleus": "151Eu"}, "method": {"name": "r²SCAN", "program": "dft", "known_error": "In our tests its isomer shifts missed 26 measured ones by 1.3 mm/s on average, of a range of 14."}, "notes": ["The parameters are for atoms at rest. Velocities are for the γ ray of 21.54 keV. The coupling is eQVzz, for the ground level's tabulated quadrupole moment Q of +903 mb (Stone, IAEA, INDC(NDS)-0833, 2021).", "The isomer shift is against EuF₃, from the density at the nucleus by a straight line that is fitted to the measured shifts of 26 sites. It spreads the shifts of Eu(II) about half as widely again as they are measured. For Eu(III) it has held only in oxides and a fluoride. Beside Cl and Br, r²SCAN left that ion partly divalent, and its shift 4 mm/s too low. We haven't compared this nucleus's calculated couplings with measured ones.", "Spin–orbit coupling is left out, which can move the gradients at and beside Eu and Te. In our tests it moved some heavy elements' by next to nothing, and Bi's in Bi₂Se₃ by over half.", "The gradients are those of the magnetic state, whose order, uneven filling of the orbitals or slight distortion can give a site a gradient or an asymmetry that the structure's symmetry forbids.", "The line was fitted to shifts from −13.6 to +0.8 mm/s, so one outside that range may be further off.", "The remaining notes are on the crystal's structure and ground state.", "r²SCAN puts Eu's filled 4f levels too high, which narrows the gap of a compound of divalent Eu or closes it, and its volume can be 5% too small. It also binds trivalent Eu too weakly, by about 0.6 eV for each Eu atom beyond its usual error, in our test against measurement.", "Beside the open 4f shell of trivalent Ce, Eu or Yb, the gap in r²SCAN usually opens at the 4f levels, and was 4 to 8 times too narrow in our tests on five oxides.", "r²SCAN can choose the wrong magnetic order, or give one to a crystal that really has none."], "caution": "The crystal's structure or ground state is in some doubt; see the notes after the results.", "values": {"sites": {"Eu": {"isomer_shift_mm_per_s": 1.2, "quadrupole_coupling_mm_per_s": null}}}, "structure": {"cell": {"a": 12.555, "b": 5.208, "c": 16.286, "beta": 105.61}, "sites": [["Eu", "8f", 0.1189, 0.2462, 0.0373], ["Te", "8f", 0.1193, 0.2222, 0.6998], ["Te", "8f", 0.1312, 0.2214, 0.3745], ["O", "4e", 0, 0.6486, 0.25], ["O", "8f", 0.023, 0.0866, 0.5988], ["O", "8f", 0.0715, 0.3873, 0.4537], ["O", "8f", 0.1473, 0.4495, 0.1694], ["O", "8f", 0.2087, 0.0386, 0.9463], ["O", "8f", 0.2461, 0.0657, 0.6263]], "relaxed_in": "r²SCAN", "starting_structure": "a measured one from the Crystallography Open Database"}, "ground_state": {"method": "r²SCAN", "program": "dft", "energy_above_hull_meV_per_atom": 0, "magnetic_order": "ferromagnetic", "kind_of_order_is_decided_in_this_method": false}, "notes_on_the_results": {"notes": ["At Eu the calculation gives a quadrupole coupling eQVzz of −7.53 mm/s, from Vzz = −5.99 at 67° to its shortest bond (to O) and η = 0.44, with Vzz in 10²¹ V/m².", "No quadrupole coupling is given as a value, since the f shell isn't half full, and this calculation can't be relied on for which of its orbitals are filled.", "No hyperfine field is given, since in our tests at Eu and Gd its contact part was 3 to 8 times the whole measured field.", "The remaining notes are on the crystal's structure and ground state.", "Its Eu has a moment of about 6 μB, which marks it as trivalent, or nearly so. The real trivalent ion has no moment in its ground state, since its orbital moment, which is left out here, cancels its spin. r²SCAN also puts its one empty majority-spin 4f level at or just above the Fermi level, which closes any real gap or makes it far too narrow.", "The magnetic order is undecided, since the lowest states are too close to rank with confidence.", "The gap depends on the order: in r²SCAN and on the same k-points, another state, with opposed spins and no net moment, has a gap that is 0.06 eV wider.", "The ground state's band edges weren't searched for again with spin–orbit coupling, so its gap with that may be too wide."]}, "run_times": {"this_property": ["r²SCAN single point with electric field gradients (34 atoms, 120 k-points, spin-polarised): 4.9 min on 16 vCPUs (AMD EPYC)."]}}